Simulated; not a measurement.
{"material": "amorphous Hf₃₅Al₂₃Si₂₂Zr₂₀ oxide", "family": "amorphous high-κ oxides", "design": {"base": "Hf", "second": "Si", "second_percent": 22, "third": "Al", "third_percent": 23, "fourth": "Zr", "fourth_percent": 20, "nitrogen": 0}, "nominal_atomic_percent": {"Al": 7.97, "Hf": 12.13, "O": 65.34, "Si": 7.63, "Zr": 6.93}, "method": "One cell of this glass, which learned potentials quenched from the melt and DFT then relaxed. One cell's values scatter about the glass's. Springs kept the hot anions from pairing. So fast a quench leaves more disorder than a real glass has, and the composition may really crystallise or unmix. VASP then calculated the cells in r²SCAN+rVV10 at one k-point, without spin. A cell counts as relaxed if no force is over 0.15 eV/Å. A learned potential proposes how the ions follow a strain or a field, and directions in which it slides are pinned. That can leave one cell's modulus a fifth too high. The moduli are Voigt's averages, an upper bound. Neighbours are counted within 1.32 times the cation's usual distance to its three nearest anions, and their means are over the cations. The mean bond length averages each kind of bond's median. The formation energy is from the elements' crystals and molecules, whose runs had their own cutoff and k-meshes, with no correction. The electrons' responses are plain r²SCAN's. The spectrum is of independent electrons on a finer mesh, with the empty bands raised by HSE06's shift. Tauc's line is fitted where α is 30,000 to 200,000 per cm, and no gap is given where it ends well below the cells' lowest transitions. The index is at 633 nm, from ε∞ in a finite field, with that spectrum's dispersion.", "check_against_measurements": {"summary": "Against measurements on dense films and bulk glasses of oxides and oxynitrides, this method's mean error, and its root-mean-square error in a change, were: density 1% low and 5% (45 cases); Young's modulus 18% low and 21% (29 cases); index 1% high and 3% (34 cases); dielectric constant κ 3% low and 37% (76 cases); Tauc gap 13% low and 23% (31 cases, and 1 with no value). Over amorphous materials of all sorts, they were 1% high and 2% for 50 bond lengths, and 1% high and 13% for 53 coordination numbers. No formation energy or thermal conductivity was compared.", "properties": {"density": {"bar": "met", "least_change_taken_as_resolved": "12%"}, "Young's modulus": {"bar": "missed, with an error in a change of 21% (23% among films), against a bar of 11% and 64% for predicting no change", "least_change_taken_as_resolved": "26%"}, "refractive index": {"bar": "missed, with an error in a change of 4.1% among films, against a bar of 3.5% and 19% for predicting no change", "least_change_taken_as_resolved": "7%"}, "dielectric constant κ": {"bar": "missed, with an error in a change of 37% (45% among films), against a bar of 15% and 90% for predicting no change", "least_change_taken_as_resolved": "57%"}, "Tauc gap": {"bar": "missed, with an error in a change of 23%, against a bar of 9% and 39% for predicting no change", "least_change_taken_as_resolved": "26%"}, "mean bond length": {"bar": "missed, with an error in a change of 2.7% among films, against a bar of 2% and 22% for predicting no change", "least_change_taken_as_resolved": "4%"}, "mean coordination number": {"bar": "missed, with an error in a change of 13% (15% among films), against a bar of 10% and 69% for predicting no change", "least_change_taken_as_resolved": "17%"}}}, "atoms_in_the_cell": {"Al": 8, "Hf": 12, "O": 64, "Si": 7, "Zr": 7}, "density_g_per_cm3": 5.462, "mean_coordination": 5.471, "mean_bond_length_angstrom": 1.978, "formation_energy_ev_per_atom": -3.42, "static_dielectric_constant": 12.231, "refractive_index": 1.848, "tauc_gap_ev": 5.715, "electronic_dielectric_constant": 3.333, "hse06_gap_between_levels_at_gamma_ev": 5.84, "failures": ["It gave no elastic constants. They came out unstable, which this method's noise can cause."], "structure_from_the_learned_potential": {"cubic_cell_side_angstrom": 10.874, "positions_angstrom": {"Al": [[7.244, 8.195, 2.05], [2.383, 2.654, 1.982], [9.644, 0.072, 9.012], [1.982, 8.189, 10.658], [0.128, 4.256, 2.687], [9.553, 8.131, 10.234], [3.882, 2.05, 9.709], [5.751, 5.503, 2.138]], "Hf": [[9.989, 3.054, 10.462], [1.14, 1.664, 5.393], [0.252, 0.647, 2.358], [10.708, 5.743, 8.524], [10.267, 7.913, 2.238], [3.295, 2.967, 7.153], [7.187, 2.873, 9.063], [4.15, 4.042, 4.225], [2.482, 4.839, 10.599], [9.188, 3.692, 6.039], [5.307, 2.439, 1.335], [8.424, 0.177, 1.025]], "O": [[3.25, 8.196, 6.307], [8.986, 8.207, 5.937], [5.623, 2.154, 10.094], [5.305, 4.676, 0.512], [0.4, 6.173, 6.587], [9.814, 3.745, 1.435], [0.147, 6.075, 2.524], [2.453, 10.872, 6.029], [6.477, 8.687, 5.067], [7.089, 9.864, 1.659], [4.165, 6.227, 9.667], [2.083, 5.314, 4.41], [3.045, 0.495, 10.09], [2.771, 9.336, 0.87], [2.774, 2.797, 5.162], [2.58, 8.715, 9.002], [0.936, 8.301, 3.392], [0.504, 0.009, 8.995], [9.622, 4.14, 3.922], [0.223, 8.177, 0.271], [9.926, 9.957, 1.957], [8.481, 8.177, 3.414], [2.695, 5.083, 6.858], [4.98, 3.507, 6.066], [8.937, 9.856, 10.249], [9.899, 1.611, 5.604], [10.342, 1.324, 0.548], [8.159, 4.122, 10.335], [8.759, 1.596, 9.426], [6.002, 4.579, 8.724], [3.995, 5.448, 2.704], [3.361, 2.852, 0.435], [0.467, 3.743, 5.807], [7.739, 2.432, 4.63], [9.95, 7.84, 8.441], [9.199, 1.32, 2.977], [3.313, 3.661, 9.051], [5.432, 5.646, 4.806], [0.549, 9.015, 6.541], [9.198, 10.216, 7.521], [7.335, 1.978, 1.344], [2.434, 6.702, 0.715], [3.891, 2.582, 2.878], [8.063, 5.311, 5.928], [1.539, 1.882, 7.372], [3.354, 8.041, 3.841], [9.497, 6.189, 10.168], [0.887, 2.527, 3.147], [6.835, 6.445, 10.283], [7.442, 3.089, 7.159], [3.995, 1.327, 8.03], [7.665, 5.281, 1.674], [8.524, 7.554, 0.896], [0.819, 10.873, 4.163], [5.161, 6.709, 7.106], [9.776, 4.078, 8.021], [4.653, 0.534, 1.267], [1.68, 6.252, 9.158], [5.925, 7.21, 2.474], [1.72, 4.302, 1.652], [6.033, 3.822, 2.912], [2.115, 0.867, 1.622], [8.259, 10.513, 4.755], [0.669, 4.157, 9.974]], "Si": [[8.048, 8.905, 4.838], [1.366, 5.092, 5.871], [3.226, 10.851, 0.762], [8.733, 1.146, 4.562], [8.147, 5.785, 0.17], [9.911, 8.846, 7.107], [5.554, 5.502, 9.988]], "Zr": [[4.893, 7.537, 5.078], [2.229, 10.802, 8.148], [8.133, 3.425, 2.748], [6.279, 4.972, 6.622], [1.861, 9.199, 5.041], [2.302, 6.603, 2.736], [3.239, 6.994, 7.938]]}}, "structure_relaxed_by_dft": {"cubic_cell_side_angstrom": 10.863, "positions_angstrom": {"Al": [[7.234, 8.192, 2.049], [2.371, 2.633, 1.977], [9.637, 0.077, 9.009], [1.97, 8.144, 10.628], [0.123, 4.25, 2.675], [9.537, 8.122, 10.224], [3.875, 2.044, 9.696], [5.742, 5.495, 2.144]], "Hf": [[9.98, 3.057, 10.438], [1.136, 1.668, 5.385], [0.252, 0.632, 2.354], [10.709, 5.745, 8.532], [10.251, 7.9, 2.232], [3.284, 2.972, 7.147], [7.173, 2.863, 9.048], [4.146, 4.03, 4.218], [2.487, 4.823, 10.6], [9.185, 3.701, 6.037], [5.296, 2.424, 1.336], [8.418, 0.186, 1.021]], "O": [[3.246, 8.186, 6.293], [9.01, 8.195, 5.925], [5.611, 2.151, 10.087], [5.29, 4.665, 0.511], [0.391, 6.184, 6.591], [9.8, 3.757, 1.417], [0.154, 6.066, 2.537], [2.463, 0.01, 6.014], [6.486, 8.669, 5.08], [7.089, 9.861, 1.666], [4.157, 6.222, 9.654], [2.099, 5.334, 4.427], [3.045, 0.487, 10.077], [2.766, 9.3, 0.851], [2.762, 2.811, 5.151], [2.579, 8.715, 8.985], [0.94, 8.31, 3.37], [0.505, 0.024, 8.994], [9.617, 4.125, 3.915], [0.219, 8.155, 0.271], [9.913, 9.941, 1.956], [8.475, 8.159, 3.405], [2.671, 5.08, 6.886], [4.964, 3.504, 6.071], [8.936, 9.845, 10.242], [9.883, 1.627, 5.595], [10.328, 1.332, 0.552], [8.142, 4.114, 10.319], [8.745, 1.592, 9.419], [5.995, 4.565, 8.716], [3.989, 5.434, 2.698], [3.35, 2.839, 0.431], [0.468, 3.75, 5.803], [7.711, 2.425, 4.613], [9.941, 7.834, 8.439], [9.195, 1.321, 2.971], [3.32, 3.663, 9.048], [5.426, 5.631, 4.795], [0.571, 9.026, 6.562], [9.191, 10.21, 7.516], [7.328, 1.981, 1.335], [2.441, 6.681, 0.725], [3.882, 2.572, 2.869], [8.06, 5.319, 5.91], [1.53, 1.887, 7.36], [3.357, 8.048, 3.827], [9.483, 6.178, 10.154], [0.881, 2.519, 3.14], [6.823, 6.439, 10.27], [7.443, 3.1, 7.141], [3.985, 1.33, 8.02], [7.648, 5.266, 1.672], [8.508, 7.541, 0.892], [0.799, 10.863, 4.17], [5.15, 6.696, 7.087], [9.771, 4.072, 8.027], [4.652, 0.516, 1.266], [1.675, 6.296, 9.191], [5.924, 7.198, 2.485], [1.715, 4.282, 1.651], [6.023, 3.819, 2.914], [2.116, 0.847, 1.619], [8.267, 10.494, 4.743], [0.676, 4.167, 9.953]], "Si": [[8.056, 8.886, 4.832], [1.36, 5.103, 5.873], [3.226, 10.817, 0.756], [8.718, 1.146, 4.555], [8.136, 5.772, 0.169], [9.917, 8.842, 7.107], [5.542, 5.494, 9.976]], "Zr": [[4.896, 7.531, 5.063], [2.234, 10.781, 8.14], [8.124, 3.419, 2.741], [6.276, 4.966, 6.612], [1.864, 9.201, 5.026], [2.299, 6.607, 2.741], [3.233, 6.998, 7.929]]}}, "run_times": ["melt and quench on the learned potential PET-MAD-S 1.6 (with VASP's single points, to correct its pressure), 6 runs (98 to 101 atoms): 3,477 to 7,669 s each on 4 vCPUs (AMD EPYC, Intel Xeon).", "r²SCAN+rVV10 relaxation in VASP, 6 runs (98 to 101 atoms): 256 to 394 s each on 16 vCPUs (AMD EPYC, Intel Xeon).", "r²SCAN response to a field in VASP, 4 runs (98 to 101 atoms): 1,532 to 3,021 s each on 16 vCPUs (AMD EPYC, Intel Xeon).", "r²SCAN+rVV10 force constants in VASP, 4 runs (98 to 101 atoms): 469 to 709 s each on 16 vCPUs (AMD EPYC, Intel Xeon).", "r²SCAN+rVV10 elastic constants in VASP, 5 runs (101 atoms): 713 to 1,086 s each on 16 vCPUs (AMD EPYC, Intel Xeon).", "HSE06 levels in VASP, 4 runs (98 to 101 atoms): 224 to 247 s each on 16 vCPUs (AMD EPYC, Intel Xeon).", "r²SCAN optical spectrum in VASP, 4 runs (98 to 101 atoms): 570 to 1,079 s each on 16 vCPUs (AMD EPYC).", "r²SCAN response to a field in VASP (again, by damped steps, as the Born charges had missed their sum rule) (98 atoms): 2,426 s on 16 vCPUs (AMD EPYC).", "r²SCAN+rVV10 elastic constants in VASP, with no result: 1,171 s on 16 vCPUs (AMD EPYC)."]}